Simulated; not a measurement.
{"formula": "Cu2FeTi3(PO4)6", "space_group": "P1", "property": "relaxed structure and formation energy", "method": {"name": "r²SCAN+U (U = 2.5 eV on Fe and 1.4 eV on Ti)", "program": "dft", "known_error": "On oxides and halides with a U in our tests, it missed measured formation enthalpies by 0.03 eV per atom and volumes by 1% on average. Its competing phases and elements may have used any of our builds. Put on one zero, their energies agreed within 0.13 meV per atom in nine of ten, but about one magnetic run in fifty ended in another state."}, "notes": ["A learned potential took the relaxation's first steps, and DFT finished it. No distortion of lower symmetry was looked for, except any that an order of spins or orbitals brings, so the crystal may be unstable against one.", "The hull is built from a list of measured and predicted phases of these elements, in the same method. Most of those were relaxed by a learned potential and then loosely by DFT, which in a few left the potential's cell as it was.", "The energies of the metals with a U, and of O₂, F₂ and Cl₂, each have a shift that is fitted to measured formation enthalpies.", "The states at the Fermi level are averaged over about 0.1 eV.", "A label such as Cu1 counts that element's sites, in the structure's order.", "The formation energy is relative to fcc Cu, Fe's fitted energy, Ti's fitted energy, black P (measured enthalpies usually start from red P or else from white P, which lies higher) and O₂'s fitted energy.", "r²SCAN binds monovalent Cu in oxides too weakly against divalent Cu and the metal, by about 0.1 eV for each Cu atom in our test against measurement. So it makes Cu₂O unstable against CuO and Cu, though the real one is stable.", "r²SCAN+U can choose the wrong magnetic order, or give one to a crystal that really has none."], "caution": "Some of these results are doubtful; see the notes after them.", "structure": {"cell": {"a": 8.463, "b": 8.559, "c": 8.59, "alpha": 90.96, "beta": 119.12, "gamma": 119.6}, "sites": [["Cu", "1a", 0, 0, 0], ["Cu", "1a", 0.0413, 0.5654, 0.6398], ["Fe", "1a", 0.7414, 0.6918, 0.4832], ["Ti", "1a", 0.315, 0.9105, 0.2827], ["Ti", "1a", 0.3191, 0.4091, 0.7761], ["Ti", "1a", 0.7523, 0.1915, 0.0022], ["P", "1a", 0.2387, 0.5178, 0.3898], ["P", "1a", 0.247, 0.008, 0.5996], ["P", "1a", 0.5207, 0.2989, 0.1688], ["P", "1a", 0.5353, 0.8005, 0.0961], ["P", "1a", 0.8237, 0.5815, 0.8764], ["P", "1a", 0.8256, 0.0974, 0.6687], ["O", "1a", 0.0028, 0.2899, 0.6819], ["O", "1a", 0.0029, 0.7783, 0.04], ["O", "1a", 0.0473, 0.3272, 0.2287], ["O", "1a", 0.0697, 0.8164, 0.587], ["O", "1a", 0.218, 0.5111, 0.5603], ["O", "1a", 0.2208, 0.6805, 0.3313], ["O", "1a", 0.2211, 0.9907, 0.4094], ["O", "1a", 0.2265, 0.1713, 0.6394], ["O", "1a", 0.3393, 0.1296, 0.1785], ["O", "1a", 0.3567, 0.6306, 0.908], ["O", "1a", 0.3999, 0.3555, 0.006], ["O", "1a", 0.4149, 0.8582, 0.1444], ["O", "1a", 0.4547, 0.5539, 0.443], ["O", "1a", 0.4726, 0.059, 0.759], ["O", "1a", 0.6017, 0.5441, 0.8189], ["O", "1a", 0.6032, 0.0541, 0.5118], ["O", "1a", 0.6357, 0.2333, 0.1218], ["O", "1a", 0.6693, 0.7524, 0.2541], ["O", "1a", 0.693, 0.9617, 0.0607], ["O", "1a", 0.6965, 0.4601, 0.3574], ["O", "1a", 0.8464, 0.4288, 0.9476], ["O", "1a", 0.8496, 0.9371, 0.6415], ["O", "1a", 0.8524, 0.5948, 0.7134], ["O", "1a", 0.8611, 0.1227, 0.8665]], "relaxed_in": "r²SCAN+U (U = 2.5 eV on Fe and 1.4 eV on Ti)", "before_relaxation": {"source": "a calculated one from the Materials Project", "space_group": "R3", "cell": {"a": 8.628, "c": 21.094}, "sites": [["Cu", "3a", 0, 0, 0], ["Cu", "3a", 0, 0, 0.4984], ["Fe", "3a", 0, 0, 0.1418], ["Ti", "3a", 0, 0, 0.3546], ["Ti", "3a", 0, 0, 0.6415], ["Ti", "3a", 0, 0, 0.8553], ["P", "9b", 0.001, 0.708, 0.748], ["P", "9b", 0.0419, 0.3746, 0.9142], ["O", "9b", 0.0029, 0.1967, 0.1876], ["O", "9b", 0.0216, 0.1853, 0.9191], ["O", "9b", 0.024, 0.8369, 0.4185], ["O", "9b", 0.1457, 0.6676, 0.4744], ["O", "9b", 0.1468, 0.478, 0.9743], ["O", "9b", 0.1477, 0.6695, 0.3555], ["O", "9b", 0.1675, 0.482, 0.2461], ["O", "9b", 0.1689, 0.6903, 0.7426]]}}, "values": {"formation_energy_eV_per_atom": -2.486, "energy_above_hull_meV_per_atom": 15, "band_gap_eV": 0.0, "states_at_fermi_level_per_eV_per_atom": 0.28, "unenhanced_sommerfeld_coefficient_mJ_per_K2_per_mol_of_atoms": 0.67, "density_g_per_cm3": 3.35, "volume_Å3_per_atom": 12.35, "magnetic_order": "ferromagnetic", "kind_of_order_is_decided_in_this_method": false, "net_moment_μB_per_formula_unit": 6.0, "dimensions_of_bonding": 3, "is_polar": true, "nearest_neighbours_Å": {"P–O": 1.51, "Ti–O": 1.87, "Fe–O": 1.92, "Cu–O": 1.94}, "neighbours": {"Cu1": "5 O (3 at 1.94 to 2.08 and 2 at 2.62 to 2.76 Å) [2 more O at 3.10 to 3.13 Å]", "Cu2": "6 O at 2.10 to 2.38 Å", "Fe": "6 O at 1.92 to 2.12 Å [FeO₆ octahedron, uneven bonds, angles 76 to 100°]", "Ti1, Ti2 and Ti3": "6 O at 1.87 to 2.05 Å [TiO₆ octahedron, angles 78 to 100°]", "P1, P2, P3, P4, P5 and P6": "4 O at 1.51 to 1.56 Å", "O1, O5, O9 and O10": "1 P at 1.54 to 1.56 Å, 1 Ti at 1.99 to 2.05 Å and 1 Cu at 2.08 to 2.29 Å", "O2 and O24": "1 P at 1.56 Å, 1 Cu at 1.94 Å and 1 Ti at 2.03 to 2.05 Å", "O3, O6, O7, O8, O11, O12, O14, O15, O16, O17 and O21": "1 P at 1.51 to 1.54 Å and 1 Ti at 1.87 to 1.94 Å (P–O–Ti 138 to 161°)", "O4 and O23": "1 P at 1.53 to 1.54 Å, 1 Fe at 2.07 to 2.12 Å and 1 Cu at 2.10 to 2.12 Å", "O13 and O18": "1 P at 1.51 Å and 1 Fe at 1.92 to 1.93 Å (P–O–Fe 151 to 156°)", "O19": "1 P at 1.54 Å, 1 Ti at 1.92 Å (P–O–Ti 142°) and 1 Cu at 2.76 Å", "O20 and O22": "1 P at 1.51 Å, 1 Fe at 1.97 to 2.01 Å (P–O–Fe 136 to 150°) and 1 Cu at 2.38 to 2.62 Å"}, "shortest_distances_of_other_pairs_Å": {"Cu–P": 2.86, "Cu–Fe": 2.98, "Cu–Ti": 3.03}, "lowest_mixture_of_other_formulas": [{"formula": "FeTi4(PO4)6", "space_group": "R-3", "share_of_atoms": 0.729, "formation_energy_eV_per_atom": -2.76, "structure_is_from": "the Materials Project"}, {"formula": "Cu3(PO4)2", "space_group": "P-1", "share_of_atoms": 0.217, "formation_energy_eV_per_atom": -1.758, "structure_is_from": "the Materials Project"}, {"formula": "Cu2Fe5(PO4)6", "space_group": "P-1", "share_of_atoms": 0.051, "formation_energy_eV_per_atom": -2.103, "structure_is_from": "the Materials Project"}, {"formula": "Cu", "share_of_atoms": 0.003}], "energy_above_that_mixture_meV_per_atom": 15}, "notes_on_the_results": {"notes": ["The crystal's relaxation moved far from the starting structure.", "The crystal's relaxation began in space group R3 with 36 atoms in the primitive cell, and didn't keep that symmetry.", "Through its 5 O, Cu1 shares edges with 2 Ti and 1 P, and corners with 1 Fe and 3 P. Through its 6 O, Cu2 shares faces with 1 Fe and 1 Ti, and corners with 6 P. Through its 6 O, Fe shares a face with 1 Cu, and corners with 1 Cu and 6 P. Through their 6 O, Ti1 and Ti3 each share an edge with 1 Cu, and corners with 6 P. Through its 6 O, Ti2 shares a face with 1 Cu, and corners with 6 P. Through their 4 O, P1 and P2 each share corners with 1 Cu, 1 Fe and 3 Ti. Through their 4 O, P3 to P5 each share corners with 2 Cu, 1 Fe and 3 Ti. Through its 4 O, P6 shares an edge with 1 Cu, and corners with 1 Cu, 1 Fe and 3 Ti.", "No other structure of this formula was found to lie lower.", "The magnetic order is undecided, since the lowest states are too close to rank with confidence.", "The starting structure's symmetry leaves electrons in a partly filled degenerate level, so strains that split it were tried too, and led to this state.", "Occupations of the d shells' natural orbitals, out of 1 for each spin, with U = 2.5 eV on Fe and 1.4 eV on Ti: Fe, majority 1.00, 0.99 × 4 and minority 0.21 × 2, 0.10 × 2, 0.07; Ti1, 0.28, 0.26, 0.18, 0.17, 0.15 in both spins; Ti3, 0.27 × 2, 0.18, 0.17, 0.15 in both spins; Ti2, 0.27 × 2, 0.18, 0.17, 0.14 in both spins.", "The electrons with a U may settle in several states, and this is the lowest that a search found in this cell.", "Any gap is under 0.05 eV. Its Fermi level lies less than 0.1 eV above a gap of about 0.5 eV, with 1 electron between them for every 36 atoms, and less than 0.1 eV below a gap of about 1.2 eV, with 1 hole between them for every 36 atoms.", "The crystal comes out as a metal with its U, which suits insulators: a U favours moments, and an order of charges or orbitals that would open a gap can be missed."]}, "run_times": {"relaxation_and_ground_state": ["The learned potential PET-OMat, first guess at the structure, which DFT may not use (36 atoms): 15 s on 4 vCPUs (AMD EPYC).", "r²SCAN+U single point, 14 runs: from 41 s (36 atoms, 3×3×3 k-mesh, spin-polarised) to 15 min (72 atoms, 32 k-points, spin-polarised, light settings) on 16 vCPUs (AMD EPYC), summing to 45 min.", "r²SCAN+U search for the lowest filling of the orbitals, 3 runs (36 atoms, spin-polarised, light settings): from 47 s (9 k-points) to 81 s (8 k-points) on 4 vCPUs (AMD EPYC), summing to 3.3 min.", "r²SCAN+U relaxation (36 atoms, 98 k-points, spin-polarised, 7 steps): 6.8 min on 16 vCPUs (AMD EPYC).", "r²SCAN+U single point, 70 runs: from 22 s (36 atoms, 3×3×3 k-mesh, spin-polarised, light settings) to 7.0 min (72 atoms, 108 k-points, spin-polarised) on 16 vCPUs, summing to 1.7 h.", "r²SCAN+U relaxation, 3 runs (spin-polarised): from 6.9 min (36 atoms, 108 k-points, 15 steps) to 14 min (36 atoms, 108 k-points, 25 steps) on 16 vCPUs (AMD EPYC), summing to 29 min.", "r²SCAN+U single point with band energies, 2 runs (36 atoms, 6×6×6 k-mesh, spin-polarised): 3.6 min (bands at 29 k-points) and 6.0 min (bands at 260 k-points) on 16 vCPUs (AMD EPYC).", "Together these used 51 vCPU-hours."]}}